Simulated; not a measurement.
{"formula": "HfB2O5", "space_group": "P2_1/c", "property": "the elastic constants, and the bulk, shear and Young's moduli", "method": {"name": "small strains, starting from the crystal as relaxed in r²SCAN+rVV10", "program": "our DFT code", "run_in": "r²SCAN+rVV10", "as_run": ["Our DFT code strained the relaxed crystal, in r²SCAN+rVV10."], "in_general": "The cell is strained slightly along each independent direction, its atoms are relaxed, and the elastic constants are read from the stresses, in the ground state's own method and magnetic order. The moduli are Hill's means for a dense polycrystal at 0 K. They say how a perfect crystal gives at first, and nothing of when it yields or breaks. Our DFT code, VASP or ABINIT gives the forces and stresses, and our own scripts fit the constants to them. Outside our DFT code they also relax the atoms, and they correct VASP's stress for its cutoff."}, "notes": ["Our DFT code strained the relaxed crystal, in r²SCAN+rVV10."], "structure": {"cell": {"a": 4.372, "b": 6.895, "c": 8.95, "beta": 90.8}, "sites": [["Hf", "4e", 0.0017, 0.1128, 0.1709], ["B", "4e", 0.4633, 0.0865, 0.6659], ["B", "4e", 0.4735, 0.7289, 0.5766], ["O", "4e", 0.2135, 0.59, 0.8213], ["O", "4e", 0.2326, 0.5963, 0.532], ["O", "4e", 0.3035, 0.1554, 0.8077], ["O", "4e", 0.3284, 0.6053, 0.1503], ["O", "4e", 0.3452, 0.221, 0.5539]], "relaxed_in": "r²SCAN+rVV10", "starting_structure": "a calculated one from the Materials Project"}, "values": {"bulk_modulus_in_GPa": 245, "shear_modulus_in_GPa": 150, "Young's_modulus_in_GPa": 374}, "notes_on_the_results": {"notes": ["Elastic constants in GPa (atoms relaxed under strains of about 1%, x along a and y in the plane of a and b): C₁₁ = 426, C₁₂ = 150, C₁₃ = 114, C₂₂ = 477, C₂₃ = 162, C₃₃ = 469, C₄₄ = 161, C₅₅ = 143, C₆₆ = 138, C₁₅ = −28.4, C₂₅ = −1.0, C₃₅ = −27.9, C₄₆ = −9.9.", "A polycrystal, by Hill's mean: bulk modulus 245 GPa, shear modulus 150 GPa, Young's modulus 374 GPa, Poisson's ratio 0.25."]}, "run_times": {"this_calculation": ["Our DFT code, r²SCAN+rVV10 relaxation in a fixed cell for the elastic constants, 9 runs (32 atoms, 72 k-points): from 14 s (1 step) to 54 s (5 steps) on 16 vCPUs, summing to 4.5 min."]}}